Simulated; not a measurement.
{"series": "Hyperfine couplings: added H atoms in amorphous In–Zn oxides", "what_changes": "Zn's share of the cations, and the rate of cooling where the members' names differ in it", "about": "These values are gathered from the members' own records, and the series may have further members that aren't given here. A pair of members is compared in the methods that have both. The methods disagree on it if two put it in opposite orders, each by more than any stated margin, and it's otherwise too close to tell if one is within that margin. Signs are counted likewise. A percentage is null where the mean size is within the margin. Agreement between methods doesn't show that they're right.", "quantities": [{"quantity": "the mean over a film of the standard deviation of the whole ESR pattern at charge 0 (with a neutral H atom or a hole on O), in mT", "methods_and_checks": ["Plane-wave PAW DFT in VASP 6.6.1, with the potentials In_d, Ga_d_GW, Zn, O and H, at 450 eV, in a periodic amorphous cell of about 72 metal atoms, made self-consistent at the one k-point (¼, ¼, ¼). Each run begins with a rough one in PBEsol, which in a charged cell gives a BRMIX warning, as it starts from neutral atoms. Every run is a single point at a structure that r²SCAN relaxed in our DFT code, in a cell that a learned potential had quenched. A defect's structure is a minimum from a search about one site. It needn't be the lowest there, nor its charge the stable one. The cell has one defect for about 100 O, and a uniform background cancels any charge. Its O are matched to the perfect film's by the least movement, which also names any vacant site, and a distance from the defect is from the nearest of that site and its H. r²SCAN and LAK are meta-GGAs, and HSE06 is a screened hybrid. A hyperfine coupling, as ESR or ENDOR sees it, is between the cell's one unpaired electron and a nucleus, with the atoms at rest, scalar relativity and no spin–orbit coupling. It has an isotropic (Fermi contact) part and a dipolar one, and its principal values include both. The core's polarisation is included for O, and left out for the metals. The nuclear g-factors are 5.586 for ¹H, −0.758 for ¹⁷O, 1.231 for ¹¹⁵In, 1.344 for ⁶⁹Ga and 0.350 for ⁶⁷Zn, from PySCF's table. An atom's spin is that within its own sphere, so the atoms' spins add up to less than one, and H's small sphere holds only about 37% of a neutral H atom's. The spread is the share of the atoms over which the spin lies, by the participation ratio of their spins' sizes. The pattern's standard deviation is that in field of all the ESR lines together, resolved splittings included, from the couplings of all the cell's In, Ga and H, taken as those isotopes, over all directions, at a g of 2 and in a much greater field. It isn't one line's width, and where one nucleus gives most of it, ESR may see separate lines. In, Ga and Zn count as bonded to O within 2.65, 2.35 and 2.5 Å, and to H within 2.45, 2.2 and 2.25, and H to O within 1.3. Such a form is almost never the stable one, and many sites have none. Of about 2,100, 99% lay over the mean of the two neighbouring charges in HSE06, and a neutral H atom by 1.7 to 3.2 eV. In eight small radicals in r²SCAN, each element's largest principal values were on average within 3% of those of PySCF with all electrons. In another, whose spin lies in a p orbital of O, r²SCAN's isotropic part there was 50% too large, and HSE06's 4%. At a Zn with spin in its d shell, the core's term that is left out can exceed the isotropic coupling. In six defects' cells in r²SCAN, four k-points moved the largest isotropic coupling by at most 3%, though in three the gap closed, so a larger cell, which wasn't tried, might not hold the electron so. LAK's and HSE06's values are at r²SCAN's structure, and would differ at their own. No second code has repeated a film. Against the largest principal values at ten nuclei, of interstitial Zn in ZnSe, H in CaF₂, muonium in MgO and the radicals ZnH, GaO and InO, HSE06's median miss was 5%, with eight within 30%, which passes our bars of 15% and three quarters. r²SCAN's was 5%, and LAK's 6%. But the only Ga and In among them, in GaO and InO, were 46 and 68% too small in HSE06, 30 and 44% in r²SCAN, and 10 and 12% in LAK. We found no measured coupling of a vacancy, or in a film. Sites with no such form, which can be most of them, give no value. Two sites that lead to one form count once, and a quantity is over those that have it in all its methods. The methods share their atoms, so they can agree on a difference that is only the sample's scatter."], "members": [{"member": "In:Ga:Zn = 5:0:1, cooled at 30 K/ps", "note": "Over 4 values, with a standard error of about 6.1. In 3, the form relaxes to another structure in HSE06, and ionises. In 1, the form lies over another that a wider search found at its site.", "r²SCAN": 30.3, "LAK": 28.9, "HSE06": 33.0}, {"member": "In:Ga:Zn = 2:0:1, cooled at 30 K/ps", "note": "Over 4 values, with a standard error of about 2.6. In 4, the form relaxes to another structure in HSE06, and ionises.", "r²SCAN": 21.0, "LAK": 20.4, "HSE06": 23.5}, {"member": "In:Ga:Zn = 1:0:1, cooled at 10 K/ps", "note": "Over 10 values, with a standard error of about 1.4. In 8, the form relaxes to another structure in HSE06, and ionises.", "r²SCAN": 17.2, "LAK": 16.9, "HSE06": 20.1}, {"member": "In:Ga:Zn = 1:0:2, cooled at 10 K/ps", "note": "Over 12 values, with a standard error of about 1.6. In 1, the form relaxes to another structure in HSE06. In 8, the form relaxes to another structure in HSE06, and ionises.", "r²SCAN": 17.9, "LAK": 17.2, "HSE06": 21.4}, {"member": "In:Ga:Zn = 1:0:3, cooled at 30 K/ps", "note": "Over 11 values, with a standard error of about 1.0. In 8, the form relaxes to another structure in HSE06, and ionises. In 2, the form relaxes to another structure in HSE06.", "r²SCAN": 15.1, "LAK": 14.9, "HSE06": 17.2}, {"member": "In:Ga:Zn = 1:0:5, cooled at 30 K/ps", "note": "Over 10 values, with a standard error of about 1.6. In 5, the form relaxes to another structure in HSE06, and ionises. In 1, the form relaxes to another structure in HSE06.", "r²SCAN": 13.3, "LAK": 12.9, "HSE06": 15.4}], "agreement": {"margin": 8.6, "all methods": {"on_each_member's_sign": {"agree": 6, "disagree": 0}, "on_each_pair's_order": {"agree": 4, "disagree": 0, "too_close_to_tell": 11}}, "LAK against r²SCAN": {"on_each_member's_sign": {"agree": 6, "disagree": 0}, "on_each_pair's_order": {"agree": 4, "disagree": 0, "too_close_to_tell": 11}, "mean_difference": -0.6, "mean_absolute_difference_as_percent_of_the_mean_size": 3.1, "mean_absolute_difference_in_changes_between_members_as_percent_of_their_mean_size": null}, "HSE06 against r²SCAN": {"on_each_member's_sign": {"agree": 6, "disagree": 0}, "on_each_pair's_order": {"agree": 5, "disagree": 0, "too_close_to_tell": 10}, "mean_difference": 2.63, "mean_absolute_difference_as_percent_of_the_mean_size": 13.8, "mean_absolute_difference_in_changes_between_members_as_percent_of_their_mean_size": null}}}, {"quantity": "the mean over a film of ¹H's isotropic coupling at an H that isn't a hydroxyl's at charge 0 (with a neutral H atom or a hole on O), in MHz", "methods_and_checks": ["Plane-wave PAW DFT in VASP 6.6.1, with the potentials In_d, Ga_d_GW, Zn, O and H, at 450 eV, in a periodic amorphous cell of about 72 metal atoms, made self-consistent at the one k-point (¼, ¼, ¼). Each run begins with a rough one in PBEsol, which in a charged cell gives a BRMIX warning, as it starts from neutral atoms. Every run is a single point at a structure that r²SCAN relaxed in our DFT code, in a cell that a learned potential had quenched. A defect's structure is a minimum from a search about one site. It needn't be the lowest there, nor its charge the stable one. The cell has one defect for about 100 O, and a uniform background cancels any charge. Its O are matched to the perfect film's by the least movement, which also names any vacant site, and a distance from the defect is from the nearest of that site and its H. r²SCAN and LAK are meta-GGAs, and HSE06 is a screened hybrid. A hyperfine coupling, as ESR or ENDOR sees it, is between the cell's one unpaired electron and a nucleus, with the atoms at rest, scalar relativity and no spin–orbit coupling. It has an isotropic (Fermi contact) part and a dipolar one, and its principal values include both. The core's polarisation is included for O, and left out for the metals. The nuclear g-factors are 5.586 for ¹H, −0.758 for ¹⁷O, 1.231 for ¹¹⁵In, 1.344 for ⁶⁹Ga and 0.350 for ⁶⁷Zn, from PySCF's table. An atom's spin is that within its own sphere, so the atoms' spins add up to less than one, and H's small sphere holds only about 37% of a neutral H atom's. The spread is the share of the atoms over which the spin lies, by the participation ratio of their spins' sizes. The pattern's standard deviation is that in field of all the ESR lines together, resolved splittings included, from the couplings of all the cell's In, Ga and H, taken as those isotopes, over all directions, at a g of 2 and in a much greater field. It isn't one line's width, and where one nucleus gives most of it, ESR may see separate lines. In, Ga and Zn count as bonded to O within 2.65, 2.35 and 2.5 Å, and to H within 2.45, 2.2 and 2.25, and H to O within 1.3. Such a form is almost never the stable one, and many sites have none. Of about 2,100, 99% lay over the mean of the two neighbouring charges in HSE06, and a neutral H atom by 1.7 to 3.2 eV. In eight small radicals in r²SCAN, each element's largest principal values were on average within 3% of those of PySCF with all electrons. In another, whose spin lies in a p orbital of O, r²SCAN's isotropic part there was 50% too large, and HSE06's 4%. At a Zn with spin in its d shell, the core's term that is left out can exceed the isotropic coupling. In six defects' cells in r²SCAN, four k-points moved the largest isotropic coupling by at most 3%, though in three the gap closed, so a larger cell, which wasn't tried, might not hold the electron so. LAK's and HSE06's values are at r²SCAN's structure, and would differ at their own. No second code has repeated a film. Against the largest principal values at ten nuclei, of interstitial Zn in ZnSe, H in CaF₂, muonium in MgO and the radicals ZnH, GaO and InO, HSE06's median miss was 5%, with eight within 30%, which passes our bars of 15% and three quarters. r²SCAN's was 5%, and LAK's 6%. But the only Ga and In among them, in GaO and InO, were 46 and 68% too small in HSE06, 30 and 44% in r²SCAN, and 10 and 12% in LAK. We found no measured coupling of a vacancy, or in a film. Sites with no such form, which can be most of them, give no value. Two sites that lead to one form count once, and a quantity is over those that have it in all its methods. The methods share their atoms, so they can agree on a difference that is only the sample's scatter."], "members": [{"member": "In:Ga:Zn = 5:0:1, cooled at 30 K/ps", "note": "Over 4 values, with a standard error of about 104. In 3, the form relaxes to another structure in HSE06, and ionises. In 1, the form lies over another that a wider search found at its site.", "r²SCAN": 831.0, "LAK": 813.0, "HSE06": 894.0}, {"member": "In:Ga:Zn = 2:0:1, cooled at 30 K/ps", "note": "Over 4 values, with a standard error of about 40. In 4, the form relaxes to another structure in HSE06, and ionises.", "r²SCAN": 835.0, "LAK": 823.0, "HSE06": 928.0}, {"member": "In:Ga:Zn = 1:0:1, cooled at 10 K/ps", "note": "Over 10 values, with a standard error of about 38. In 8, the form relaxes to another structure in HSE06, and ionises.", "r²SCAN": 671.0, "LAK": 655.0, "HSE06": 793.0}, {"member": "In:Ga:Zn = 1:0:2, cooled at 10 K/ps", "note": "Over 12 values, with a standard error of about 58. In 1, the form relaxes to another structure in HSE06. In 8, the form relaxes to another structure in HSE06, and ionises.", "r²SCAN": 666.0, "LAK": 652.0, "HSE06": 791.0}, {"member": "In:Ga:Zn = 1:0:3, cooled at 30 K/ps", "note": "Over 11 values, with a standard error of about 55. In 8, the form relaxes to another structure in HSE06, and ionises. In 2, the form relaxes to another structure in HSE06.", "r²SCAN": 745.0, "LAK": 735.0, "HSE06": 857.0}, {"member": "In:Ga:Zn = 1:0:5, cooled at 30 K/ps", "note": "Over 10 values, with a standard error of about 57. In 5, the form relaxes to another structure in HSE06, and ionises. In 1, the form relaxes to another structure in HSE06.", "r²SCAN": 607.0, "LAK": 593.0, "HSE06": 740.0}], "agreement": {"margin": 146.0, "all methods": {"on_each_member's_sign": {"agree": 6, "disagree": 0}, "on_each_pair's_order": {"agree": 2, "disagree": 0, "too_close_to_tell": 13}}, "LAK against r²SCAN": {"on_each_member's_sign": {"agree": 6, "disagree": 0}, "on_each_pair's_order": {"agree": 6, "disagree": 0, "too_close_to_tell": 9}, "mean_difference": -14.0, "mean_absolute_difference_as_percent_of_the_mean_size": 1.9, "mean_absolute_difference_in_changes_between_members_as_percent_of_their_mean_size": null}, "HSE06 against r²SCAN": {"on_each_member's_sign": {"agree": 6, "disagree": 0}, "on_each_pair's_order": {"agree": 2, "disagree": 0, "too_close_to_tell": 13}, "mean_difference": 108.0, "mean_absolute_difference_as_percent_of_the_mean_size": 14.9, "mean_absolute_difference_in_changes_between_members_as_percent_of_their_mean_size": null}}}, {"quantity": "the mean over a film of ⁶⁷Zn's isotropic coupling at the metal with the most spin at charge 0 (with a neutral H atom or a hole on O), in MHz", "methods_and_checks": ["Plane-wave PAW DFT in VASP 6.6.1, with the potentials In_d, Ga_d_GW, Zn, O and H, at 450 eV, in a periodic amorphous cell of about 72 metal atoms, made self-consistent at the one k-point (¼, ¼, ¼). Each run begins with a rough one in PBEsol, which in a charged cell gives a BRMIX warning, as it starts from neutral atoms. Every run is a single point at a structure that r²SCAN relaxed in our DFT code, in a cell that a learned potential had quenched. A defect's structure is a minimum from a search about one site. It needn't be the lowest there, nor its charge the stable one. The cell has one defect for about 100 O, and a uniform background cancels any charge. Its O are matched to the perfect film's by the least movement, which also names any vacant site, and a distance from the defect is from the nearest of that site and its H. r²SCAN and LAK are meta-GGAs, and HSE06 is a screened hybrid. A hyperfine coupling, as ESR or ENDOR sees it, is between the cell's one unpaired electron and a nucleus, with the atoms at rest, scalar relativity and no spin–orbit coupling. It has an isotropic (Fermi contact) part and a dipolar one, and its principal values include both. The core's polarisation is included for O, and left out for the metals. The nuclear g-factors are 5.586 for ¹H, −0.758 for ¹⁷O, 1.231 for ¹¹⁵In, 1.344 for ⁶⁹Ga and 0.350 for ⁶⁷Zn, from PySCF's table. An atom's spin is that within its own sphere, so the atoms' spins add up to less than one, and H's small sphere holds only about 37% of a neutral H atom's. The spread is the share of the atoms over which the spin lies, by the participation ratio of their spins' sizes. The pattern's standard deviation is that in field of all the ESR lines together, resolved splittings included, from the couplings of all the cell's In, Ga and H, taken as those isotopes, over all directions, at a g of 2 and in a much greater field. It isn't one line's width, and where one nucleus gives most of it, ESR may see separate lines. In, Ga and Zn count as bonded to O within 2.65, 2.35 and 2.5 Å, and to H within 2.45, 2.2 and 2.25, and H to O within 1.3. Such a form is almost never the stable one, and many sites have none. Of about 2,100, 99% lay over the mean of the two neighbouring charges in HSE06, and a neutral H atom by 1.7 to 3.2 eV. In eight small radicals in r²SCAN, each element's largest principal values were on average within 3% of those of PySCF with all electrons. In another, whose spin lies in a p orbital of O, r²SCAN's isotropic part there was 50% too large, and HSE06's 4%. At a Zn with spin in its d shell, the core's term that is left out can exceed the isotropic coupling. In six defects' cells in r²SCAN, four k-points moved the largest isotropic coupling by at most 3%, though in three the gap closed, so a larger cell, which wasn't tried, might not hold the electron so. LAK's and HSE06's values are at r²SCAN's structure, and would differ at their own. No second code has repeated a film. Against the largest principal values at ten nuclei, of interstitial Zn in ZnSe, H in CaF₂, muonium in MgO and the radicals ZnH, GaO and InO, HSE06's median miss was 5%, with eight within 30%, which passes our bars of 15% and three quarters. r²SCAN's was 5%, and LAK's 6%. But the only Ga and In among them, in GaO and InO, were 46 and 68% too small in HSE06, 30 and 44% in r²SCAN, and 10 and 12% in LAK. We found no measured coupling of a vacancy, or in a film. Sites with no such form, which can be most of them, give no value. Two sites that lead to one form count once, and a quantity is over those that have it in all its methods. The methods share their atoms, so they can agree on a difference that is only the sample's scatter."], "members": [{"member": "In:Ga:Zn = 2:0:1, cooled at 30 K/ps", "note": "Over 4 values, with a standard error of about 12. In 4, the form relaxes to another structure in HSE06, and ionises.", "r²SCAN": -51.0, "LAK": -51.0, "HSE06": -50.0}, {"member": "In:Ga:Zn = 1:0:1, cooled at 10 K/ps", "note": "Over 10 values, with a standard error of about 5. In 8, the form relaxes to another structure in HSE06, and ionises.", "r²SCAN": -41.0, "LAK": -42.0, "HSE06": -46.0}, {"member": "In:Ga:Zn = 1:0:2, cooled at 10 K/ps", "note": "Over 12 values, with a standard error of about 7. In 1, the form relaxes to another structure in HSE06. In 8, the form relaxes to another structure in HSE06, and ionises.", "r²SCAN": -36.0, "LAK": -36.0, "HSE06": -41.0}, {"member": "In:Ga:Zn = 1:0:3, cooled at 30 K/ps", "note": "Over 11 values, with a standard error of about 9. In 8, the form relaxes to another structure in HSE06, and ionises. In 2, the form relaxes to another structure in HSE06.", "r²SCAN": -33.0, "LAK": -33.0, "HSE06": -36.0}, {"member": "In:Ga:Zn = 1:0:5, cooled at 30 K/ps", "note": "Over 10 values, with a standard error of about 6. In 5, the form relaxes to another structure in HSE06, and ionises. In 1, the form relaxes to another structure in HSE06.", "r²SCAN": -32.0, "LAK": -31.0, "HSE06": -39.0}], "agreement": {"margin": 17.0, "all methods": {"on_each_member's_sign": {"agree": 5, "disagree": 0}, "on_each_pair's_order": {"agree": 0, "disagree": 0, "too_close_to_tell": 10}}, "LAK against r²SCAN": {"on_each_member's_sign": {"agree": 5, "disagree": 0}, "on_each_pair's_order": {"agree": 2, "disagree": 0, "too_close_to_tell": 8}, "mean_difference": 0.0, "mean_absolute_difference_as_percent_of_the_mean_size": 1.0, "mean_absolute_difference_in_changes_between_members_as_percent_of_their_mean_size": null}, "HSE06 against r²SCAN": {"on_each_member's_sign": {"agree": 5, "disagree": 0}, "on_each_pair's_order": {"agree": 0, "disagree": 0, "too_close_to_tell": 10}, "mean_difference": -3.8, "mean_absolute_difference_as_percent_of_the_mean_size": 10.9, "mean_absolute_difference_in_changes_between_members_as_percent_of_their_mean_size": null}}}]}